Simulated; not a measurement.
{"material": "monolayer HfSe₂ on 1T-TaS₂", "family": "contacts to monolayer semiconductors", "design": {"channel": "HfSe2", "contact": "1T-TaS2", "face": null}, "system": "monolayer HfSe₂ on 1T-TaS₂", "channel": "HfSe₂", "contact": "1T-TaS₂", "contact_structure": "1T", "contact_face": "(0001)", "method": "One unstrained sheet on a slab of the contact, relaxed in r²SCAN+rVV10 by our DFT code, with 0.1 eV of Gaussian smearing, from a structure that the learned potential PET-MAD had chosen and relaxed. The Fermi level and the electrostatic potential are from r²SCAN+rVV10 single points in our DFT code. The work of separation is from r²SCAN+rVV10 single points on the whole and its two parts, in our DFT code. The free sheet's HSE06 band edges, from our DFT code, with corrections for spin–orbit coupling and the k-mesh from r²SCAN+rVV10 in VASP 6.6.1 (our patched build), are placed by the electrostatic potential at the sheet's innermost atoms. The values are the cells' weighted mean. The contact's top face has distorted and its underside hasn't, so the change in the vacuum level is counted from that top face, with the sheet removed and the contact's atoms left in place. That face's work function is from a single point on each bare slab, in r²SCAN+rVV10 in our DFT code, and wasn't checked against experiment.", "check_against_measurements": {"summary": "Against published spectra of 18 monolayers on clean conductors (such as those of Bruix et al.), hole barriers were 0.20 eV off (root mean square, and 0.64 at worst), and the change from one channel to another 0.13 eV off, while three monolayer transistors' electron barriers (Xing et al. and Liu et al.) were 0.16 to 0.63 eV under the calculated ones. The change from one contact to another is much less sure: in those spectra it was 0.23 eV off, no better than predicting no change (0.20), and in devices, mostly of thicker flakes that were calculated as one sheet, it was 0.34 eV off against 0.42, a gain that rests on one laboratory's series, with only 5 of 14 large calculated changes measured at half their size or more. One more measured contact gave no result, as its relaxation didn't settle. A later comparison, with one spectrum each of MoSSe, WSSe, PtTe₂, phosphorene, arsenene and PbI₂ (such as that of Sakano et al.), was worse: their hole barriers were 0.38 eV off (0.73 for phosphorene), and a change of channel 0.41 eV, against 0.73 for predicting none. Beyond those, only the dichalcogenides of Mo and W, PtSe₂, InSe and GaSe were compared. The other properties, the metallic compounds and most of the other contacts weren't.", "properties": {"electron barrier": {"bar": "missed, with an error of 0.23 eV in a change of contact in spectra, against 0.20 for predicting no change, though it met the bar in devices and, over all the spectra, for a change of channel", "least_change_taken_as_resolved": "0.45 eV"}, "hole barrier": {"bar": "missed, with an error of 0.23 eV in a change of contact in spectra, against 0.20 for predicting no change, though it met the bar in devices and, over all the spectra, for a change of channel", "least_change_taken_as_resolved": "0.45 eV"}}, "failed": {"a barrier's change between two contacts, against spectra": "an error in a change of 0.23 eV, against a bar of 0.40 and 0.20 for predicting no change, though it beat that against devices"}}, "limits": "This is an ideal, clean and static contact to an undoped sheet, unlike a metal that is evaporated straight onto one. The free sheet's edges are moved rigidly, which leaves out the contact's screening of the gap and the mixing of their states. Barriers read from transistors can be far lower. Only pure Fe, Co and Ni have spin, and no charge density wave is looked for, though a contact's free top layer can relax into one. The sheet can shift one thin slab's work function by up to about 0.3 eV.", "definitions": "The electron barrier is the sheet's conduction edge less the Fermi level, and the hole barrier the Fermi level less its valence edge. The spacing is between the two facing planes of atoms. The work of separation parts the two without letting either relax.", "free_sheet": {"structure": "1T", "lattice_A": [3.754, 3.754], "ionisation_energy_eV": 5.908, "electron_affinity_eV": 4.772}, "values": {"electron_barrier_eV": 0.487, "hole_barrier_eV": 0.649, "work_function_of_slab_underside_eV": 5.185, "work_function_of_bare_top_face_eV": 5.303, "vacuum_level_change_on_adding_sheet_eV": -0.053, "rigid_work_of_separation_J_per_m2": 0.272, "spacing_between_outer_planes_A": 3.276}, "cells": [{"contact_thickness": "2 layers", "contact_strains": [-0.0162, -0.0162], "area_A2": 85.45, "weight": 0.253, "values": {"electron_barrier_eV": 0.501, "hole_barrier_eV": 0.635, "work_function_of_slab_underside_eV": 5.173, "work_function_of_bare_top_face_eV": 5.341, "vacuum_level_change_on_adding_sheet_eV": -0.079, "rigid_work_of_separation_J_per_m2": 0.279, "spacing_between_outer_planes_A": 3.274}, "largest_force_eV_per_A": 0.009, "structure_from_learned_potential": {"cell_A": [[-1.877, 9.754, 0.0], [-7.509, -6.503, 0.0], [0.0, 0.0, 29.853]], "symbols": ["Hf", "Se", "Se", "Hf", "Se", "Se", "Hf", "Se", "Se", "Hf", "Se", "Se", "Hf", "Se", "Se", "Hf", "Se", "Se", "Hf", "Se", "Se", "S", "S", "S", "S", "S", "S", "S", "S", "S", "Ta", "Ta", "Ta", "Ta", "Ta", "Ta", "Ta", "Ta", "Ta", "S", "S", "S", "S", "S", "S", "S", "S", "S", "S", "S", "S", "S", "S", "S", "S", "S", "S", "Ta", "Ta", "Ta", "Ta", "Ta", "Ta", "Ta", "Ta", "Ta", "S", "S", "S", "S", "S", "S", "S", "S", "S"], "positions_A": [[-8.836, 1.253, 21.294], [-8.835, 3.428, 22.846], [-6.962, 2.34, 19.745], [-10.71, 4.508, 21.292], [-10.709, 6.677, 22.849], [-8.829, 5.591, 19.738], [-6.956, 4.507, 21.294], [-6.955, 6.677, 22.851], [-5.077, 5.595, 19.739], [-8.831, 7.756, 21.298], [-8.834, 9.931, 22.849], [-6.95, 8.848, 19.749], [-3.205, 4.508, 21.3], [-3.201, 6.68, 22.853], [-1.324, 5.584, 19.748], [-5.078, 7.758, 21.297], [-5.077, 9.933, 22.849], [-3.204, 8.843, 19.739], [-6.957, 11.012, 21.296], [-6.958, 13.182, 22.852], [-5.079, 12.104, 19.742], [-1.288, 6.514, 16.337], [-3.771, 4.341, 16.365], [-0.662, 3.257, 16.38], [-6.264, 2.176, 16.268], [-3.149, 1.085, 16.359], [-0.025, 0.009, 16.38], [-5.654, -1.074, 16.258], [-4.4, 7.594, 16.346], [-6.897, 5.426, 16.286], [-1.898, 4.672, 14.792], [-4.292, 2.552, 14.78], [-1.266, 1.451, 14.797], [-6.997, 0.368, 14.789], [-3.676, -0.687, 14.777], [-2.525, 7.999, 14.79], [-6.383, -2.922, 14.798], [-4.933, 5.786, 14.78], [-7.627, 3.608, 14.796], [-7.526, -1.44, 13.233], [-2.494, 2.894, 13.213], [-6.898, -4.692, 13.218], [-5.019, 0.732, 13.29], [-1.876, -0.347, 13.209], [-8.153, 1.819, 13.216], [-4.396, -2.528, 13.304], [-3.119, 6.155, 13.241], [-5.644, 3.978, 13.295], [-1.252, 6.503, 10.084], [-3.754, 4.335, 10.084], [-0.626, 3.252, 10.084], [-6.257, 2.168, 10.084], [-3.129, 1.084, 10.084], [0.0, 0.0, 10.084], [-5.632, -1.084, 10.084], [-4.38, 7.587, 10.084], [-6.883, 5.419, 10.084], [-1.877, 4.697, 8.547], [-4.38, 2.529, 8.547], [-1.252, 1.445, 8.547], [-6.883, 0.361, 8.547], [-3.754, -0.722, 8.547], [-2.503, 7.948, 8.547], [-6.257, -2.89, 8.547], [-5.006, 5.78, 8.547], [-7.509, 3.613, 8.547], [-7.509, -1.445, 7.0], [-2.503, 2.89, 7.0], [-6.883, -4.697, 7.0], [-5.006, 0.722, 7.0], [-1.877, -0.361, 7.0], [-8.135, 1.806, 7.0], [-4.38, -2.529, 7.0], [-3.129, 6.142, 7.0], [-5.632, 3.974, 7.0]]}, "structure_after_dft": {"cell_A": [[-1.877, 9.754, 0.0], [-7.509, -6.503, 0.0], [0.0, 0.0, 29.853]], "symbols": ["Hf", "Se", "Se", "Hf", "Se", "Se", "Hf", "Se", "Se", "Hf", "Se", "Se", "Hf", "Se", "Se", "Hf", "Se", "Se", "Hf", "Se", "Se", "S", "S", "S", "S", "S", "S", "S", "S", "S", "Ta", "Ta", "Ta", "Ta", "Ta", "Ta", "Ta", "Ta", "Ta", "S", "S", "S", "S", "S", "S", "S", "S", "S", "S", "S", "S", "S", "S", "S", "S", "S", "S", "Ta", "Ta", "Ta", "Ta", "Ta", "Ta", "Ta", "Ta", "Ta", "S", "S", "S", "S", "S", "S", "S", "S", "S"], "positions_A": [[-8.83, 1.268, 21.112], [-8.831, 3.435, 22.67], [-6.957, 2.353, 19.561], [-10.704, 4.52, 21.11], [-10.701, 6.685, 22.672], [-8.823, 5.599, 19.554], [-6.949, 4.518, 21.116], [-6.952, 6.685, 22.674], [-5.072, 5.605, 19.557], [-8.827, 7.769, 21.112], [-8.829, 9.938, 22.668], [-6.943, 8.859, 19.564], [-3.195, 4.523, 21.122], [-3.196, 6.69, 22.676], [-1.32, 5.595, 19.559], [-5.075, 7.77, 21.12], [-5.072, 9.942, 22.672], [-3.202, 8.854, 19.555], [-6.95, 11.024, 21.116], [-6.951, 13.191, 22.676], [-5.074, 12.116, 19.561], [-1.284, 6.501, 16.2], [-3.757, 4.326, 16.279], [-0.644, 3.239, 16.382], [-6.247, 2.19, 16.193], [-3.119, 1.071, 16.37], [-0.009, 0.012, 16.388], [-5.625, -1.109, 16.188], [-4.386, 7.583, 16.278], [-6.893, 5.417, 16.282], [-1.849, 4.538, 14.744], [-4.227, 2.466, 14.743], [-1.248, 1.441, 14.757], [-6.895, 0.364, 14.761], [-3.64, -0.627, 14.739], [-2.534, 8.114, 14.75], [-6.395, -3.003, 14.747], [-5.013, 5.772, 14.714], [-7.671, 3.663, 14.747], [-7.517, -1.454, 13.203], [-2.49, 2.872, 13.127], [-6.908, -4.705, 13.122], [-5.005, 0.72, 13.202], [-1.875, -0.344, 13.126], [-8.146, 1.811, 13.202], [-4.407, -2.517, 13.278], [-3.107, 6.148, 13.284], [-5.645, 3.941, 13.28], [-1.252, 6.503, 10.277], [-3.754, 4.335, 10.277], [-0.626, 3.252, 10.277], [-6.257, 2.168, 10.277], [-3.129, 1.084, 10.277], [0.0, 0.0, 10.277], [-5.632, -1.084, 10.277], [-4.38, 7.587, 10.277], [-6.883, 5.419, 10.277], [-1.877, 4.697, 8.737], [-4.38, 2.529, 8.737], [-1.252, 1.445, 8.737], [-6.883, 0.361, 8.737], [-3.754, -0.722, 8.737], [-2.503, 7.948, 8.737], [-6.257, -2.89, 8.737], [-5.006, 5.78, 8.737], [-7.509, 3.613, 8.737], [-7.509, -1.445, 7.192], [-2.503, 2.89, 7.192], [-6.883, -4.697, 7.192], [-5.006, 0.722, 7.192], [-1.877, -0.361, 7.192], [-8.135, 1.806, 7.192], [-4.38, -2.529, 7.192], [-3.129, 6.142, 7.192], [-5.632, 3.974, 7.192]]}}, {"contact_thickness": "2 layers", "contact_strains": [0.0055, 0.0055], "area_A2": 158.7, "weight": 0.747, "values": {"electron_barrier_eV": 0.482, "hole_barrier_eV": 0.654, "work_function_of_slab_underside_eV": 5.189, "work_function_of_bare_top_face_eV": 5.289, "vacuum_level_change_on_adding_sheet_eV": -0.044, "rigid_work_of_separation_J_per_m2": 0.269, "spacing_between_outer_planes_A": 3.277}, "largest_force_eV_per_A": 0.035, "structure_from_learned_potential": {"cell_A": [[-9.386, -9.754, 0.0], [3.754, -13.006, 0.0], [0.0, 0.0, 29.759]], "symbols": ["Hf", "Se", "Se", "Hf", "Se", "Se", "Hf", "Se", "Se", "Hf", "Se", "Se", "Hf", "Se", "Se", "Hf", "Se", "Se", "Hf", "Se", "Se", "Hf", "Se", "Se", "Hf", "Se", "Se", "Hf", "Se", "Se", "Hf", "Se", "Se", "Hf", "Se", "Se", "Hf", "Se", "Se", "S", "S", "S", "S", "S", "S", "S", "S", "S", "S", "S", "S", "S", "S", "S", "S", "Ta", "Ta", "Ta", "Ta", "Ta", "Ta", "Ta", "Ta", "Ta", "Ta", "Ta", "Ta", "Ta", "Ta", "Ta", "Ta", "S", "S", "S", "S", "S", "S", "S", "S", "S", "S", "S", "S", "S", "S", "S", "S", "S", "S", "S", "S", "S", "S", "S", "S", "S", "S", "S", "S", "S", "S", "S", "S", "Ta", "Ta", "Ta", "Ta", "Ta", "Ta", "Ta", "Ta", "Ta", "Ta", "Ta", "Ta", "Ta", "Ta", "Ta", "Ta", "S", "S", "S", "S", "S", "S", "S", "S", "S", "S", "S", "S", "S", "S", "S", "S"], "positions_A": [[-9.828, -34.955, 21.193], [-9.833, -32.782, 22.748], [-7.947, -33.862, 19.646], [-11.714, -31.706, 21.194], [-11.714, -29.534, 22.751], [-9.84, -30.611, 19.647], [-13.592, -28.453, 21.198], [-13.586, -26.28, 22.751], [-11.714, -27.366, 19.648], [-7.958, -31.697, 21.195], [-7.957, -29.529, 22.753], [-6.078, -30.604, 19.644], [-9.839, -28.45, 21.202], [-9.834, -26.28, 22.759], [-7.961, -27.359, 19.65], [-11.706, -25.198, 21.201], [-11.708, -23.025, 22.752], [-9.825, -24.11, 19.649], [-6.083, -28.448, 21.201], [-6.075, -26.278, 22.758], [-4.197, -27.368, 19.647], [-7.957, -25.199, 21.21], [-7.956, -23.024, 22.758], [-6.078, -24.121, 19.649], [-9.83, -21.944, 21.2], [-9.834, -19.77, 22.751], [-7.954, -20.856, 19.648], [-4.2, -25.205, 21.2], [-4.201, -23.029, 22.752], [-2.322, -24.122, 19.646], [-6.08, -21.952, 21.2], [-6.081, -19.775, 22.751], [-4.21, -20.866, 19.643], [-7.957, -18.692, 21.198], [-7.954, -16.522, 22.751], [-6.078, -17.61, 19.636], [-6.075, -15.448, 21.198], [-6.072, -13.274, 22.75], [-4.191, -14.365, 19.643], [-4.192, -17.138, 16.271], [-5.208, -13.82, 16.184], [-6.131, -10.546, 16.104], [-7.018, -7.262, 16.176], [-1.827, -14.619, 16.213], [-2.801, -11.408, 16.103], [-3.716, -8.093, 16.103], [-4.684, -4.826, 16.303], [0.512, -12.207, 16.308], [-0.427, -8.973, 16.18], [-1.423, -5.646, 16.212], [-2.342, -2.431, 16.314], [2.748, -9.734, 16.275], [1.937, -6.44, 16.27], [0.902, -3.263, 16.307], [-0.012, -0.032, 16.213], [-2.352, -16.519, 14.722], [-3.341, -13.504, 14.737], [-4.218, -10.015, 14.672], [-5.093, -6.537, 14.681], [0.196, -14.04, 14.712], [-0.763, -11.008, 14.68], [-1.634, -7.514, 14.733], [-2.938, -4.185, 14.71], [2.351, -11.635, 14.723], [1.468, -8.21, 14.737], [0.482, -5.149, 14.724], [-0.531, -2.071, 14.711], [-4.884, -19.009, 14.736], [-5.487, -15.85, 14.739], [-6.804, -12.514, 14.684], [-7.681, -9.041, 14.73], [-3.747, -15.218, 13.126], [-4.716, -11.959, 13.28], [-5.649, -8.616, 13.276], [-2.858, -18.415, 13.223], [-1.399, -12.788, 13.235], [-2.284, -9.48, 13.278], [-3.227, -6.194, 13.239], [-0.485, -15.909, 13.186], [0.974, -10.248, 13.222], [0.059, -7.012, 13.126], [-0.975, -3.845, 13.187], [1.959, -13.554, 13.185], [-6.091, -17.604, 13.146], [-7.004, -14.397, 13.228], [-8.024, -11.076, 13.234], [-5.203, -20.828, 13.124], [-4.224, -17.07, 10.01], [-5.162, -13.819, 10.01], [-6.101, -10.567, 10.01], [-7.04, -7.316, 10.01], [-1.877, -14.632, 10.01], [-2.816, -11.38, 10.01], [-3.754, -8.129, 10.01], [-4.693, -4.877, 10.01], [0.469, -12.193, 10.01], [-0.469, -8.942, 10.01], [-1.408, -5.69, 10.01], [-2.346, -2.439, 10.01], [2.816, -9.754, 10.01], [1.877, -6.503, 10.01], [0.939, -3.252, 10.01], [0.0, 0.0, 10.01], [-2.346, -16.528, 8.509], [-3.285, -13.277, 8.509], [-4.224, -10.025, 8.509], [-5.162, -6.774, 8.509], [0.0, -14.09, 8.509], [-0.939, -10.838, 8.509], [-1.877, -7.587, 8.509], [-2.816, -4.335, 8.509], [2.346, -11.651, 8.509], [1.408, -8.4, 8.509], [0.469, -5.148, 8.509], [-0.469, -1.897, 8.509], [-4.693, -18.967, 8.509], [-5.632, -15.715, 8.509], [-6.57, -12.464, 8.509], [-7.509, -9.212, 8.509], [-3.754, -15.174, 7.0], [-4.693, -11.922, 7.0], [-5.632, -8.671, 7.0], [-2.816, -18.425, 7.0], [-1.408, -12.735, 7.0], [-2.346, -9.483, 7.0], [-3.285, -6.232, 7.0], [-0.469, -15.986, 7.0], [0.939, -10.296, 7.0], [0.0, -7.045, 7.0], [-0.939, -3.793, 7.0], [1.877, -13.548, 7.0], [-6.101, -17.612, 7.0], [-7.04, -14.361, 7.0], [-7.978, -11.109, 7.0], [-5.162, -20.864, 7.0]]}, "structure_after_dft": {"cell_A": [[-9.386, -9.754, 0.0], [3.754, -13.006, 0.0], [0.0, 0.0, 29.759]], "symbols": ["Hf", "Se", "Se", "Hf", "Se", "Se", "Hf", "Se", "Se", "Hf", "Se", "Se", "Hf", "Se", "Se", "Hf", "Se", "Se", "Hf", "Se", "Se", "Hf", "Se", "Se", "Hf", "Se", "Se", "Hf", "Se", "Se", "Hf", "Se", "Se", "Hf", "Se", "Se", "Hf", "Se", "Se", "S", "S", "S", "S", "S", "S", "S", "S", "S", "S", "S", "S", "S", "S", "S", "S", "Ta", "Ta", "Ta", "Ta", "Ta", "Ta", "Ta", "Ta", "Ta", "Ta", "Ta", "Ta", "Ta", "Ta", "Ta", "Ta", "S", "S", "S", "S", "S", "S", "S", "S", "S", "S", "S", "S", "S", "S", "S", "S", "S", "S", "S", "S", "S", "S", "S", "S", "S", "S", "S", "S", "S", "S", "S", "S", "Ta", "Ta", "Ta", "Ta", "Ta", "Ta", "Ta", "Ta", "Ta", "Ta", "Ta", "Ta", "Ta", "Ta", "Ta", "Ta", "S", "S", "S", "S", "S", "S", "S", "S", "S", "S", "S", "S", "S", "S", "S", "S"], "positions_A": [[-9.825, -34.95, 21.013], [-9.829, -32.781, 22.569], [-7.943, -33.86, 19.464], [-11.71, -31.699, 21.014], [-11.716, -29.532, 22.572], [-9.838, -30.606, 19.465], [-13.588, -28.448, 21.01], [-13.586, -26.282, 22.569], [-11.71, -27.362, 19.46], [-7.952, -31.692, 21.013], [-7.952, -29.528, 22.576], [-6.077, -30.599, 19.454], [-9.831, -28.445, 21.024], [-9.835, -26.279, 22.586], [-7.961, -27.353, 19.47], [-11.703, -25.196, 21.019], [-11.706, -23.026, 22.576], [-9.819, -24.108, 19.47], [-6.075, -28.441, 21.018], [-6.07, -26.281, 22.585], [-4.196, -27.364, 19.458], [-7.952, -25.194, 21.036], [-7.952, -23.02, 22.585], [-6.078, -24.121, 19.47], [-9.828, -21.941, 21.023], [-9.827, -19.765, 22.571], [-7.951, -20.857, 19.459], [-4.197, -25.195, 21.023], [-4.198, -23.027, 22.576], [-2.321, -24.119, 19.464], [-6.079, -21.945, 21.019], [-6.079, -19.771, 22.569], [-4.208, -20.867, 19.457], [-7.953, -18.687, 21.009], [-7.948, -16.522, 22.568], [-6.075, -17.608, 19.445], [-6.071, -15.441, 21.008], [-6.068, -13.278, 22.571], [-4.185, -14.36, 19.455], [-4.248, -17.077, 16.264], [-5.182, -13.836, 16.12], [-6.127, -10.569, 16.03], [-7.048, -7.304, 16.113], [-1.87, -14.672, 16.229], [-2.814, -11.406, 16.035], [-3.746, -8.116, 16.035], [-4.688, -4.843, 16.222], [0.494, -12.225, 16.228], [-0.459, -8.954, 16.114], [-1.389, -5.665, 16.227], [-2.351, -2.441, 16.342], [2.82, -9.74, 16.264], [1.885, -6.525, 16.265], [0.895, -3.268, 16.223], [-0.043, 0.003, 16.229], [-2.455, -16.565, 14.704], [-3.228, -13.481, 14.664], [-4.222, -10.024, 14.543], [-5.203, -6.578, 14.663], [0.087, -14.197, 14.706], [-0.756, -10.922, 14.665], [-1.744, -7.436, 14.662], [-2.774, -4.2, 14.703], [2.361, -11.549, 14.705], [1.539, -8.37, 14.672], [0.545, -5.23, 14.705], [-0.61, -1.928, 14.704], [-4.794, -18.867, 14.672], [-5.675, -15.854, 14.672], [-6.73, -12.601, 14.664], [-7.72, -9.182, 14.662], [-3.786, -15.232, 13.119], [-4.716, -11.988, 13.206], [-5.681, -8.629, 13.203], [-2.866, -18.405, 13.12], [-1.387, -12.78, 13.195], [-2.288, -9.473, 13.2], [-3.27, -6.192, 13.197], [-0.496, -16.003, 13.195], [0.974, -10.274, 13.123], [0.055, -7.046, 13.119], [-0.919, -3.81, 13.196], [1.871, -13.526, 13.197], [-6.107, -17.617, 13.041], [-7.042, -14.417, 13.12], [-8.03, -11.12, 13.194], [-5.201, -20.818, 13.123], [-4.224, -17.07, 10.219], [-5.162, -13.819, 10.219], [-6.101, -10.567, 10.219], [-7.04, -7.316, 10.219], [-1.877, -14.632, 10.219], [-2.816, -11.38, 10.219], [-3.754, -8.129, 10.219], [-4.693, -4.877, 10.219], [0.469, -12.193, 10.219], [-0.469, -8.942, 10.219], [-1.408, -5.69, 10.219], [-2.346, -2.439, 10.219], [2.816, -9.754, 10.219], [1.877, -6.503, 10.219], [0.939, -3.252, 10.219], [0.0, 0.0, 10.219], [-2.346, -16.528, 8.711], [-3.285, -13.277, 8.711], [-4.224, -10.025, 8.711], [-5.162, -6.774, 8.711], [0.0, -14.09, 8.711], [-0.939, -10.838, 8.711], [-1.877, -7.587, 8.711], [-2.816, -4.335, 8.711], [2.346, -11.651, 8.711], [1.408, -8.4, 8.711], [0.469, -5.148, 8.711], [-0.469, -1.897, 8.711], [-4.693, -18.967, 8.711], [-5.632, -15.715, 8.711], [-6.57, -12.464, 8.711], [-7.509, -9.212, 8.711], [-3.754, -15.174, 7.199], [-4.693, -11.922, 7.199], [-5.632, -8.671, 7.199], [-2.816, -18.425, 7.199], [-1.408, -12.735, 7.199], [-2.346, -9.483, 7.199], [-3.285, -6.232, 7.199], [-0.469, -15.986, 7.199], [0.939, -10.296, 7.199], [0.0, -7.045, 7.199], [-0.939, -3.793, 7.199], [1.877, -13.548, 7.199], [-6.101, -17.612, 7.199], [-7.04, -14.361, 7.199], [-7.978, -11.109, 7.199], [-5.162, -20.864, 7.199]]}}], "notes_on_the_results": {"notes": ["in the first cell, the contact's top layer has distorted, by up to 0.17 Å, as in a charge density wave that fits this cell or by the sheet's pull, while the slab's bottom was held flat, so the barriers include any change that this makes in the contact", "in the second cell, the contact's top layer has distorted, by up to 0.21 Å, as in a charge density wave that fits this cell or by the sheet's pull, while the slab's bottom was held flat, so the barriers include any change that this makes in the contact"]}, "run_times": ["starting structure from the learned potential PET-MAD, 2 runs (75 to 135 atoms): 34 to 99 s each on 16 vCPUs (AMD EPYC).", "r²SCAN+rVV10 relaxation in our DFT code (75 atoms): 1,185 s on 16 vCPUs (AMD EPYC).", "r²SCAN+rVV10 single point in our DFT code, 2 runs (75 to 135 atoms): 133 to 307 s each on 60 vCPUs (AMD EPYC).", "r²SCAN+rVV10 single points on the whole and its two parts in our DFT code (75 atoms): 184 s on 16 vCPUs (AMD EPYC).", "r²SCAN+rVV10 relaxation in our DFT code (135 atoms): 1,294 s on 60 vCPUs (AMD EPYC).", "r²SCAN+rVV10 single points on the whole and its two parts in our DFT code (135 atoms): 219 s on 60 vCPUs (AMD EPYC).", "single point in r²SCAN+rVV10, in our DFT code (54 atoms): 226 s on 16 vCPUs (Intel Xeon).", "single point in r²SCAN+rVV10, in our DFT code (96 atoms): 261 s on 32 vCPUs (Intel Xeon)."]}